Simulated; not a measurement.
{"formula": "LaAg2Bi2", "space_group": "Cmcm", "property": "plasma frequency and Fermi velocity", "method": {"name": "r²SCAN+rVV10", "program": "The DFT code and BoltzTraP2 26.3.1", "known_error": "In our tests on 28 metals, its plasma frequencies missed the measured ones by 13% in the median and were mostly too high, most of all in the magnets Fe and FeSn, at 1.7 and 2.6 times the measured."}, "notes": ["BoltzTraP2 interpolated the bands from 2486 irreducible k-points. The sums over the Fermi surface are at 300 K, without spin–orbit coupling. The plasma frequency is Drude's, unscreened. All electrons are taken to have one mean free path λ, which isn't calculated. Correlations that make electrons heavier are left out."], "structure": {"cell": {"a": 4.61, "b": 24.406, "c": 4.593}, "sites": [["La", "4c", 0, 0.1437, 0.25], ["Ag", "4c", 0, 0.5336, 0.25], ["Ag", "4c", 0, 0.9665, 0.25], ["Bi", "4c", 0, 0.3905, 0.25], ["Bi", "4c", 0, 0.7503, 0.25]], "relaxed_in": "r²SCAN+rVV10", "starting_structure": "a calculated one from the Alexandria database"}, "values": {"plasma_frequency_eV": 4.3, "rms_fermi_velocity_1e5_m_per_s": 8.55, "resistivity_times_mean_free_path_1e-16_ohm_m2": 24.6, "lowest_plasma_frequency_eV": 1.89, "highest_plasma_frequency_eV": 5.35, "resistivity_times_mean_free_path_along_best_axis_1e-16_ohm_m2": 16.5, "resistivity_times_mean_free_path_along_worst_axis_1e-16_ohm_m2": 89.2}, "ground_state": {"method": "r²SCAN+rVV10", "program": "dft", "energy_above_hull_meV_per_atom": 32, "magnetic_order": "none"}, "notes_on_the_results": {"notes": ["The plasma frequency is 5.35 eV along c, 4.82 along a and 1.89 along b, with a root mean square of 4.30. On their own k-mesh, these sums have 0.25 states per eV and atom at the Fermi level.", "The resistivity times λ is 16.5 × 10⁻¹⁶ Ω m² along c, 20.1 along a and 89.2 along b, with a harmonic mean of 24.6."]}, "run_times": {"this_property": ["r²SCAN+rVV10 single point with band energies, 10 runs (10 atoms, 243 k-points): from 10 s (bands at 68 k-points) to 55 s (bands at 1,243 k-points) on 16 vCPUs (AMD EPYC), summing to 4.8 min.", "BoltzTraP2, band interpolation and Boltzmann transport, 5 runs (10 atoms, 6 bands): from 5 s (68 irreducible k-points) to 50 s (2,486 irreducible k-points) on 4 vCPUs (AMD EPYC), summing to 82 s.", "Together these used 82 vCPU-minutes."]}}